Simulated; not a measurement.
{"material": "amorphous Al₆₃Y₃₇ oxide", "family": "silicate glasses and oxynitrides", "design": {"base": "Al", "second": "Y", "second_percent": 37, "third": null, "third_percent": 0, "fourth": null, "fourth_percent": 0, "nitrogen": 0}, "nominal_atomic_percent": {"Al": 25.2, "O": 60.0, "Y": 14.8}, "method": "One cell of this glass, which learned potentials quenched from the melt and DFT then relaxed. One cell's values scatter about the glass's. Springs kept the hot anions from pairing. So fast a quench leaves more disorder than a real glass has, and the composition may really crystallise or unmix. VASP then calculated the cells in r²SCAN+rVV10 at one k-point, without spin. A learned potential proposes how the ions follow a strain or a field, and directions in which it slides are pinned. That can leave one cell's modulus a fifth too high. The moduli are Voigt's averages, an upper bound. Neighbours are counted within 1.32 times the cation's usual distance to its three nearest anions, and their means are over the cations. The mean bond length averages each kind of bond's median. The formation energy is from the elements' crystals and molecules, with no correction. The electrons' responses are plain r²SCAN's. The spectrum is of independent electrons on a finer mesh, with the empty bands raised by HSE06's shift. Tauc's line is fitted where α is 30,000 to 200,000 per cm, and no gap is given where it ends well below the cells' lowest transitions. The index is at 633 nm, from ε∞ in a finite field, with that spectrum's dispersion.", "check_against_measurements": {"summary": "Against measurements on dense films and bulk glasses of oxides and oxynitrides, this method's mean error, and its root-mean-square error in a change, were: density 1% low and 5% (45 cases); Young's modulus 18% low and 21% (29 cases); index 1% high and 3% (34 cases); dielectric constant κ 3% low and 37% (76 cases); Tauc gap 13% low and 23% (31 cases, and 1 with no value). Over amorphous materials of all sorts, they were 1% high and 2% for 50 bond lengths, and 1% high and 13% for 53 coordination numbers. No formation energy or thermal conductivity was compared.", "properties": {"density": {"bar": "met", "least_change_taken_as_resolved": "12%"}, "Young's modulus": {"bar": "missed, with an error in a change of 21% (23% among films), against a bar of 11% and 64% for predicting no change", "least_change_taken_as_resolved": "26%"}, "refractive index": {"bar": "missed, with an error in a change of 4.1% among films, against a bar of 3.5% and 19% for predicting no change", "least_change_taken_as_resolved": "7%"}, "dielectric constant κ": {"bar": "missed, with an error in a change of 37% (45% among films), against a bar of 15% and 90% for predicting no change", "least_change_taken_as_resolved": "45%"}, "Tauc gap": {"bar": "missed, with an error in a change of 23%, against a bar of 9% and 39% for predicting no change", "least_change_taken_as_resolved": "26%"}, "mean bond length": {"bar": "missed, with an error in a change of 2.7% among films, against a bar of 2% and 22% for predicting no change", "least_change_taken_as_resolved": "4%"}, "mean coordination number": {"bar": "missed, with an error in a change of 13% (15% among films), against a bar of 10% and 69% for predicting no change", "least_change_taken_as_resolved": "17%"}}}, "atoms_in_the_cell": {"Al": 25, "O": 60, "Y": 15}, "density_g_per_cm3": 3.907, "youngs_modulus_gpa": 126.448, "mean_coordination": 5.05, "mean_bond_length_angstrom": 2.016, "formation_energy_ev_per_atom": -3.48, "bulk_modulus_gpa": 101.727, "shear_modulus_gpa": 48.903, "failures": [], "structure_from_the_learned_potential": {"cubic_cell_side_angstrom": 10.806, "positions_angstrom": {"Al": [[10.349, 0.161, 5.721], [5.436, 0.106, 9.169], [8.295, 5.829, 2.676], [6.163, 4.594, 4.629], [8.706, 5.874, 5.878], [9.488, 2.984, 7.031], [4.676, 9.027, 1.65], [1.07, 2.816, 8.432], [2.551, 7.464, 7.253], [8.127, 7.826, 8.52], [5.357, 9.857, 6.139], [10.29, 7.413, 3.554], [7.367, 2.818, 1.668], [1.528, 8.821, 2.681], [4.922, 1.068, 0.823], [0.521, 4.408, 3.366], [2.752, 8.11, 10.174], [7.77, 8.483, 1.893], [0.45, 8.133, 6.011], [9.028, 3.394, 10.106], [0.735, 4.989, 6.573], [0.76, 3.465, 0.674], [8.111, 0.251, 7.931], [1.158, 2.439, 4.974], [8.042, 0.297, 0.027]], "O": [[7.811, 3.142, 6.458], [7.835, 6.85, 7.019], [9.826, 7.148, 5.317], [8.53, 10.016, 1.348], [3.291, 1.78, 1.562], [9.289, 10.699, 4.382], [6.727, 7.282, 9.386], [9.718, 7.852, 9.272], [0.951, 8.284, 4.305], [4.827, 10.687, 2.15], [7.43, 4.556, 1.839], [5.678, 4.829, 6.31], [5.054, 4.991, 8.88], [1.18, 0.663, 5.311], [8.562, 7.926, 3.381], [9.272, 1.093, 6.817], [6.675, 1.137, 8.367], [8.34, 2.061, 0.314], [4.745, 10.045, 7.791], [1.357, 1.012, 8.543], [3.264, 8.501, 2.708], [1.973, 4.371, 7.732], [1.604, 4.275, 1.994], [4.105, 2.386, 7.128], [0.493, 2.813, 6.584], [6.055, 8.189, 2.348], [10.074, 5.65, 3.041], [9.073, 0.052, 9.423], [1.361, 4.693, 4.924], [6.322, 10.786, 10.713], [5.86, 2.969, 4.109], [8.215, 1.941, 2.87], [4.115, 0.925, 9.989], [1.591, 9.447, 10.18], [0.266, 1.808, 0.844], [10.172, 9.426, 6.552], [8.23, 6.892, 1.144], [4.382, 5.138, 0.734], [7.752, 9.357, 7.706], [10.151, 4.449, 0.221], [1.76, 6.69, 10.586], [3.436, 7.278, 8.715], [0.207, 7.92, 1.967], [5.864, 8.213, 5.694], [10.059, 2.988, 8.734], [1.803, 9.05, 7.066], [7.573, 4.157, 9.542], [10.781, 2.736, 3.715], [5.727, 2.561, 1.205], [0.985, 6.708, 6.948], [3.938, 10.293, 5.232], [4.705, 5.319, 3.866], [1.807, 3.235, 10.066], [4.186, 8.715, 0.066], [6.783, 10.682, 5.641], [2.852, 2.563, 4.428], [3.607, 6.692, 6.109], [1.374, 10.534, 2.373], [7.692, 5.493, 4.41], [9.795, 4.755, 6.61]], "Y": [[5.515, 6.723, 7.577], [8.078, 8.864, 5.461], [3.152, 0.535, 3.459], [4.467, 7.422, 4.211], [2.943, 0.458, 7.037], [6.128, 3.27, 7.954], [6.412, 5.6, 10.756], [4.055, 3.738, 2.314], [3.563, 4.122, 5.932], [10.44, 6.712, 0.225], [3.082, 5.095, 9.786], [10.017, 0.795, 2.461], [7.493, 1.68, 4.827], [2.03, 0.788, 0.016], [0.063, 9.735, 8.735]]}}, "structure_relaxed_by_dft": {"cubic_cell_side_angstrom": 10.805, "positions_angstrom": {"Al": [[10.349, 0.149, 5.715], [5.437, 0.113, 9.164], [8.292, 5.846, 2.682], [6.171, 4.596, 4.633], [8.707, 5.871, 5.886], [9.494, 2.985, 7.032], [4.675, 9.018, 1.654], [1.071, 2.812, 8.434], [2.55, 7.461, 7.256], [8.13, 7.832, 8.52], [5.359, 9.856, 6.137], [10.292, 7.407, 3.551], [7.371, 2.826, 1.674], [1.526, 8.818, 2.677], [4.921, 1.065, 0.825], [0.514, 4.408, 3.368], [2.744, 8.11, 10.175], [7.772, 8.478, 1.876], [0.452, 8.128, 6.006], [9.031, 3.391, 10.105], [0.74, 4.985, 6.576], [0.761, 3.466, 0.678], [8.107, 0.254, 7.922], [1.161, 2.441, 4.979], [8.043, 0.309, 0.029]], "O": [[7.82, 3.151, 6.457], [7.84, 6.855, 7.021], [9.829, 7.142, 5.312], [8.527, 10.018, 1.347], [3.297, 1.781, 1.567], [9.29, 10.679, 4.375], [6.73, 7.284, 9.389], [9.72, 7.861, 9.268], [0.948, 8.284, 4.298], [4.821, 10.679, 2.148], [7.424, 4.565, 1.851], [5.684, 4.833, 6.314], [5.057, 4.997, 8.886], [1.177, 0.662, 5.313], [8.555, 7.901, 3.366], [9.276, 1.091, 6.809], [6.67, 1.14, 8.35], [8.338, 2.07, 0.314], [4.748, 10.044, 7.789], [1.357, 1.011, 8.544], [3.26, 8.493, 2.704], [1.969, 4.367, 7.741], [1.602, 4.271, 1.999], [4.098, 2.389, 7.132], [0.498, 2.817, 6.584], [6.06, 8.184, 2.34], [10.071, 5.647, 3.039], [9.062, 0.064, 9.419], [1.357, 4.691, 4.922], [6.321, 0.002, 10.711], [5.858, 2.971, 4.12], [8.214, 1.935, 2.869], [4.112, 0.923, 9.991], [1.587, 9.45, 10.17], [0.265, 1.808, 0.85], [10.174, 9.418, 6.548], [8.234, 6.889, 1.125], [4.383, 5.142, 0.742], [7.756, 9.359, 7.701], [10.149, 4.446, 0.221], [1.757, 6.686, 10.587], [3.431, 7.274, 8.722], [0.203, 7.919, 1.963], [5.861, 8.211, 5.694], [10.061, 2.985, 8.735], [1.809, 9.048, 7.062], [7.576, 4.153, 9.537], [10.781, 2.733, 3.72], [5.733, 2.56, 1.208], [0.989, 6.704, 6.941], [3.938, 10.292, 5.23], [4.702, 5.315, 3.883], [1.805, 3.233, 10.07], [4.175, 8.72, 0.069], [6.787, 10.678, 5.636], [2.853, 2.562, 4.436], [3.608, 6.682, 6.116], [1.377, 10.531, 2.366], [7.697, 5.496, 4.419], [9.801, 4.758, 6.622]], "Y": [[5.515, 6.731, 7.581], [8.081, 8.861, 5.452], [3.144, 0.539, 3.463], [4.457, 7.422, 4.217], [2.938, 0.452, 7.036], [6.129, 3.283, 7.954], [6.406, 5.597, 10.755], [4.062, 3.742, 2.319], [3.572, 4.128, 5.925], [10.436, 6.712, 0.213], [3.084, 5.094, 9.793], [10.021, 0.789, 2.466], [7.489, 1.682, 4.827], [2.03, 0.785, 0.022], [0.055, 9.748, 8.727]]}}, "run_times": ["melt and quench on the learned potential PET-MAD-S 1.6 (with VASP's single points, to correct its pressure), 5 runs (100 atoms): 5,876 to 6,685 s each on 4 vCPUs (AMD EPYC).", "r²SCAN+rVV10 relaxation in VASP, 6 runs (100 atoms): 300 to 1,142 s each on 16 vCPUs (AMD EPYC).", "r²SCAN response to a field in VASP, 4 runs (100 atoms): 1,409 to 1,456 s each on 16 vCPUs (AMD EPYC).", "r²SCAN+rVV10 force constants in VASP, 4 runs (100 atoms): 420 to 791 s each on 16 vCPUs (AMD EPYC, Intel Xeon).", "r²SCAN+rVV10 elastic constants in VASP, 6 runs (100 atoms): 864 to 1,068 s each on 16 vCPUs (AMD EPYC).", "HSE06 levels in VASP, 4 runs (100 atoms): 139 to 313 s each on 16 vCPUs (AMD EPYC).", "r²SCAN optical spectrum in VASP, 4 runs (100 atoms): 475 to 845 s each on 16 vCPUs (AMD EPYC).", "melt and quench on the learned potential PET-MAD-S 1.6 (100 atoms): 8,279 s on 4 vCPUs (AMD EPYC)."]}